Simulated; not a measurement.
{"title": "Co-reactant's ligand exchange, on α-cristobalite SiO₂(101) with 4.9 single silanols per nm²: first Sn(NMe₂)₄ binds at O–H and loses NMe₂ as HNMe₂; and in this step H₂ replaces the grafted group's NMe₂ with H, releasing HNMe₂", "sort": "co-reactant's ligand exchange", "process": "Steps of this sort occur in a co-reactant's half-cycle of atomic layer deposition. These molecules and this surface are one of many combinations that were calculated for comparison, and need not be a working process.", "equation": "O–Sn(NMe₂)₃* + H₂ → O–SnH(NMe₂)₂* + HNMe₂", "notation": "A star marks what is bound to the surface. The atoms before a grafted atom count the surface's hydrogens that its ligands have taken, and it may be bonded to more. NMe₂ is dimethylamido.", "surface": "α-cristobalite SiO₂(101) with 4.9 single silanols per nm², carrying the product of O–H* + Sn(NMe₂)₄ → O–Sn(NMe₂)₃* + HNMe₂. Its Sn atom is bonded to one O of the face's own", "molecules": ["Sn(NMe₂)₄, tetrakis(dimethylamido)tin (TDMASn)", "H₂, hydrogen", "HNMe₂, dimethylamine"], "series": [{"series": "on α-cristobalite SiO₂(101) with 4.9 single silanols per nm²: first M(NMe₂)₄ binds at O–H and loses NMe₂ as HNMe₂; and in this step H₂ replaces the grafted group's NMe₂ with H, releasing HNMe₂", "what_changes": "the central atom M", "here": "Sn"}, {"series": "on α-cristobalite SiO₂(101) with 4.9 single silanols per nm²: first Sn(NMe₂)₄ binds at O–H and loses NMe₂ as HNMe₂; and in this step HY replaces the grafted group's NMe₂ with Y, releasing HNMe₂", "what_changes": "the molecule HY", "here": "H₂"}], "method": {"slab": "The slab was cut from the bulk crystal, with two sheets of tetrahedra. Its lowest layers are held at the bulk's places, and their cut bonds are capped with H. Its top was annealed with the learned potential PET-MAD-S 1.6, and r²SCAN+rVV10 then chose among several forms. The cell has r²SCAN+rVV10's own lattice constants. For this record DFT relaxed all but the 40 held atoms of the slab's 139 (SnSi₃₂C₆H₃₃N₃O₆₄), in a periodic cell of 12.86 by 12.86 Å at 99° (1.63 nm²) that is 27.5 Å high. Any DFT that went into making the slab beforehand, as for its lattice constants, was done in our DFT code, another plane-wave PAW code.", "dft": "Plane-wave PAW DFT in VASP 6.6.1, with a cutoff of 500 eV, the Γ point alone, Gaussian smearing of 0.01 eV and a dipole correction. Each gas is one molecule in a box, at the same cutoff. The PAW datasets are VASP's C_GW_new, H_GW, N_GW_new, O_GW_new, Si and Sn_d, whose projectors are applied in real space on slabs. Structures were converged on r²SCAN+rVV10's own forces, to 0.03 eV/Å unless a doubt says otherwise, by our optimiser, in which a learned potential only chooses the next point. Each energy is then a single point from a fresh start, with its total moment held at a whole number. Where a closed shell on a slab had orbitals that polarise easily, or a narrow gap, a start with opposed moments was tried too, and a triplet if that won, if the gap was narrow or, in r²SCAN+rVV10, if one atom had filled and empty levels close together. A molecule with a small gap was tried at other total moments. Other methods began from r²SCAN+rVV10's moments, and on a slab kept an open shell's total. The lowest state is given, and that search can miss a lower one. The values in HSE06-D3(BJ), rev-vdW-DF2 and RPBE are such single points on r²SCAN+rVV10's structures, and not those methods' own minima or saddles. RPBE has no dispersion term, so can put a state that dispersion binds, as it does a large adsorbed molecule, far too high. Short launches in RPBE start each run, seed its spins, and print the charges of r²SCAN+rVV10's orbitals, which they then hold still. Their energies and forces, of which VASP can warn, aren't used.", "search": "Paths were searched with the potential PET-MAD (PET-MAD-S 1.6, learned from r²SCAN without spin), with D3(BJ) added. From 3 choices of reacting atoms it relaxed 206 poses with the bonds half made, tried to climb from 18 of them to saddles, and drove the bonds from 20 other starts, and found 35 paths, repeats included. A second learned potential made 136 further searches for saddles and relaxed 200 poses of the adsorbed gas. 5 of the lowest paths were then tried in DFT. The record gives one that runs downhill from the gas if there is one, and otherwise the lowest, preferring those without side reactions. Each saddle has a negative curvature in DFT, and was followed down on both sides. A lower path, or another reaction altogether, may exist. Any barrier between the gas and the path's start wasn't searched for in DFT.", "clusters": "A value “on a cluster” is the slab's in HSE06-D3(BJ), plus the named method's less HSE06-D3(BJ)'s on C2H13N3OSn, which is cut from each structure around the reacting atoms, with H on its 5 cut bonds. A gas is its own cluster. Those runs are PySCF's, all-electron and scalar-relativistic (X2C), with density fitting and no counterpoise correction. The functionals are in x2c-TZVPPall with added diffuse functions, and the VV10 and rVV10 terms are evaluated on densities that were converged without them. CCSD(T) is on restricted Hartree–Fock orbitals in x2c-TZVPPall, with a frozen core, and without the empty natural orbitals that MP2 and HSE06 hardly fill. MP2 adds those orbitals and the step to x2c-QZVPPall with diffuse functions, without extrapolating. Whatever the cluster leaves out, such as most of a molecule's binding by dispersion, stays the hybrid's. As a test of the cut, the change from r²SCAN+rVV10 to HSE06-D3(BJ) in the barrier differs by 0.02 eV between cluster and slab, or 2% of that value. In six other cases, ωB97M-V's values on a cluster lay a mean 0.07 eV (6%) from its values on the whole slab in our DFT code, mostly binding more, and 0.19 eV (25%) for one adsorption.", "zero_point_terms": "They are harmonic, from the vibrations of 15 atoms at and around the reacting bonds, with all the others held. Each is for r²SCAN+rVV10's own states, and needn't suit a method whose value is between others. DFT's are from central differences of 0.03 Å, which soften the turning of an X–H, so that a free H₂'s or HF's reads up to about 200i cm⁻¹. "}, "known_errors": ["This sort of step missed our check against measurements. Against 4 measured apparent activation energies, of silanes with silica's OH and of water with Al–CH₃, with zero-point terms added, r²SCAN+rVV10 was off by 0.27 eV on average (31% of their mean size), and too low in 2. On the same structures the error was 0.26 eV (30%) in HSE06-D3(BJ), 0.28 eV (33%) in rev-vdW-DF2, 0.48 eV (56%) in RPBE. Of 5 differences over 0.3 eV between those cases, r²SCAN+rVV10 had the right sign in 3, and was off by 0.45 eV (55%) on average. One reference was measured in supercritical CO₂, and one is our slope through two measured rates. No barrier of a metal precursor, or on a nitride, was checked. As a rough test of energies, one molecule's ligand exchanges in r²SCAN+rVV10 released this share of a whole cycle's measured heat, which includes the film's condensation: 72% for Al₂O₃. These checks, and any counts of repeated searches, are from calculations in our DFT code, another code. On our DFT code's structures for 81 cases, VASP's barriers and energies differed from that code's by a mean 0.016 eV in r²SCAN+rVV10 (1.4% of their mean size), by 0.009 eV or less in HSE06-D3(BJ) and RPBE (under 1%), and by 0.031 eV in rev-vdW-DF2 (3%). In the 38 quickest of 64 cases that were repeated whole, r²SCAN+rVV10's values differed by a median 0.013 eV (1%). But three of those searches ended with another path or site, and had values up to fourfold, or 1.5 eV, apart.", "In 97 random steps of this kind, searched with one potential, a second search with twice the tries found a path more than 0.1 eV lower, or one with no barrier, in 16, where barriers averaged 0.9 eV. Three slower ones hadn't ended, and neither search can find a mechanism that wasn't among its routes.", "In our DFT code, a finer k-mesh moved barriers and reaction energies by under 0.01 eV on average (under 1%), and by 0.17 eV at most.", "Energies are electronic ones, extrapolated to no smearing, with no zero-point, thermal or entropy terms and no spin–orbit coupling. They hold for this slab and coverage, and the slab's size wasn't varied for this case."], "reacting_bonds": {"site_and_mechanism": "at the grafted Sn, with the molecule's hydrogen going straight to the NMe₂", "bonds_to_form": ["H141–N132", "Sn112–H140"], "bonds_to_break": ["H140–H141"], "bonds_free_to_break_or_stay": ["Sn112–N132"]}, "outcome": "One saddle was found on the path.", "values": [{"quantity": "barrier", "definition": "The energy of the saddle less that of the adsorbed complex. The path itself starts 0.04 eV above the latter, and no barrier between those two was calculated.", "eV": {"r²SCAN+rVV10": 0.74, "CCSD(T) on a cluster": 1.03, "HSE06-D3(BJ)": 0.83, "rev-vdW-DF2": 0.74, "RPBE": 0.97, "ωB97M-V on a cluster": 0.99}, "agreement": "The slab's 3 methods with dispersion span 0.09 eV, or 12% of r²SCAN+rVV10's value.", "zero_point_term_to_add_eV": {"r²SCAN+rVV10": 0.02}}, {"quantity": "saddle's energy from the gas", "definition": "The energy of the saddle less that of the reactants apart. It's negative where the saddle lies below the gas's level.", "eV": {"r²SCAN+rVV10": 0.63, "CCSD(T) on a cluster": 0.91, "HSE06-D3(BJ)": 0.71, "rev-vdW-DF2": 0.64, "RPBE": 1.04, "ωB97M-V on a cluster": 0.88}, "agreement": "The slab's 3 methods with dispersion agree on the sign, and span 0.08 eV, or 13% of r²SCAN+rVV10's value. RPBE, without dispersion, has the same sign as r²SCAN+rVV10.", "zero_point_term_to_add_eV": {"r²SCAN+rVV10": 0.09}}, {"quantity": "reverse barrier", "definition": "The energy of the saddle less that of the path's end.", "eV": {"r²SCAN+rVV10": 1.3, "CCSD(T) on a cluster": 1.42, "HSE06-D3(BJ)": 1.31, "rev-vdW-DF2": 1.2, "RPBE": 1.03, "ωB97M-V on a cluster": 1.46}, "agreement": "The slab's 3 methods with dispersion span 0.11 eV, or 8% of r²SCAN+rVV10's value.", "zero_point_term_to_add_eV": {"r²SCAN+rVV10": -0.2}}, {"quantity": "largest rise", "definition": "Each method's own largest rise from one state to a later one, between the reactants and the products, among the states that it calculated. In r²SCAN+rVV10 it's from the adsorbed complex to the saddle.", "eV": {"r²SCAN+rVV10": 0.74, "CCSD(T) on a cluster": 1.03, "HSE06-D3(BJ)": 0.83, "rev-vdW-DF2": 0.74, "RPBE": 1.04, "ωB97M-V on a cluster": 0.99}, "agreement": "The slab's 3 methods with dispersion span 0.09 eV, or 12% of r²SCAN+rVV10's value.", "zero_point_term_to_add_eV": {"r²SCAN+rVV10": 0.02}}, {"quantity": "adsorption energy", "definition": "The energy of the adsorbed complex less that of the reactants apart. It's negative where the gas binds, before it reacts. Only places near the reacting sites were searched.", "eV": {"r²SCAN+rVV10": -0.1, "CCSD(T) on a cluster": -0.11, "HSE06-D3(BJ)": -0.11, "rev-vdW-DF2": -0.1, "RPBE": 0.08, "ωB97M-V on a cluster": -0.11}, "agreement": "The slab's 3 methods with dispersion agree on the sign, and span 0.01 eV. RPBE, without dispersion, has the opposite sign to r²SCAN+rVV10.", "zero_point_term_to_add_eV": {"r²SCAN+rVV10": 0.08}}, {"quantity": "reaction energy", "definition": "The energy of the products apart less that of the reactants apart. It's negative where the step releases energy. The surface after was relaxed from this path's end, and may not be in its lowest form.", "eV": {"r²SCAN+rVV10": -0.01, "CCSD(T) on a cluster": 0.01, "HSE06-D3(BJ)": -0.1, "rev-vdW-DF2": 0.01, "RPBE": -0.49, "ωB97M-V on a cluster": -0.07}, "agreement": "The slab's 3 methods with dispersion lie on both sides of zero, and span 0.11 eV.", "zero_point_term_to_add_eV": {"r²SCAN+rVV10": 0.2}}, {"quantity": "reaction energy before anything leaves", "definition": "The energy of the path's end less that of the reactants apart.", "eV": {"r²SCAN+rVV10": -0.67, "CCSD(T) on a cluster": -0.51, "HSE06-D3(BJ)": -0.6, "rev-vdW-DF2": -0.56, "RPBE": 0.02, "ωB97M-V on a cluster": -0.58}, "agreement": "The slab's 3 methods with dispersion agree on the sign, and span 0.11 eV, or 16% of r²SCAN+rVV10's value.", "zero_point_term_to_add_eV": {"r²SCAN+rVV10": 0.3}}, {"quantity": "desorption energy of what leaves", "definition": "The energy of the products apart less that of the path's end. It includes the surface's relaxation afterwards, and no barrier to it was searched for.", "eV": {"r²SCAN+rVV10": 0.66, "CCSD(T) on a cluster": 0.51, "HSE06-D3(BJ)": 0.49, "rev-vdW-DF2": 0.56, "RPBE": -0.5, "ωB97M-V on a cluster": 0.51}, "agreement": "The slab's 3 methods with dispersion agree on the sign, and span 0.17 eV, or 26% of r²SCAN+rVV10's value. RPBE, without dispersion, has the opposite sign to r²SCAN+rVV10.", "zero_point_term_to_add_eV": {"r²SCAN+rVV10": -0.09}}], "rate_constants": {"about": "log₁₀ of rates in s⁻¹ over one saddle at one site, by harmonic transition-state theory. Each takes its method's energies, and r²SCAN+rVV10's quantum vibrations of the atoms that the zero-point terms cover, with those under 50 cm⁻¹ raised to that. The spread is that of the methods with dispersion. It isn't the whole error, since tunnelling, other paths, anharmonic motion and the other atoms' entropy are left out. None is given where a barrier is too low for the theory, or from a molecule that the method binds by under 3kT. They haven't been checked against measurements, and aren't rates of growth or etching.", "tables": [{"of": "From the gas over the saddle. It's for a free site and an ideal gas at 1 Torr, and holds while adsorbed molecules mostly desorb again. None is given where they would mostly fill the site.", "rates": [{"celsius": 100, "log10_per_second": {"r²SCAN+rVV10": -5.3, "CCSD(T) on a cluster": -9.1, "HSE06-D3(BJ)": -6.4, "rev-vdW-DF2": -5.4, "RPBE": -10.8, "ωB97M-V on a cluster": -8.7}, "spread_in_decades": 3.8}, {"celsius": 200, "log10_per_second": {"r²SCAN+rVV10": -3.4, "CCSD(T) on a cluster": -6.4, "HSE06-D3(BJ)": -4.2, "rev-vdW-DF2": -3.4, "RPBE": -7.7, "ωB97M-V on a cluster": -6.0}, "spread_in_decades": 3.0}, {"celsius": 300, "log10_per_second": {"r²SCAN+rVV10": -2.1, "CCSD(T) on a cluster": -4.6, "HSE06-D3(BJ)": -2.8, "rev-vdW-DF2": -2.2, "RPBE": -5.7, "ωB97M-V on a cluster": -4.3}, "spread_in_decades": 2.5}, {"celsius": 400, "log10_per_second": {"r²SCAN+rVV10": -1.3, "CCSD(T) on a cluster": -3.4, "HSE06-D3(BJ)": -1.9, "rev-vdW-DF2": -1.3, "RPBE": -4.3, "ωB97M-V on a cluster": -3.1}, "spread_in_decades": 2.1}]}, {"of": "Backwards from the path's end over the saddle. The molecule can desorb instead, so this doesn't rank gases by how readily they react.", "rates": [{"celsius": 100, "log10_per_second": {"r²SCAN+rVV10": -1.9, "CCSD(T) on a cluster": -3.6, "HSE06-D3(BJ)": -2.1, "rev-vdW-DF2": -0.6, "RPBE": null, "ωB97M-V on a cluster": -4.1}, "spread_in_decades": 3.5}, {"celsius": 200, "log10_per_second": {"r²SCAN+rVV10": 1.3, "CCSD(T) on a cluster": 0.0, "HSE06-D3(BJ)": 1.2, "rev-vdW-DF2": 2.4, "RPBE": null, "ωB97M-V on a cluster": -0.4}, "spread_in_decades": 2.8}, {"celsius": 300, "log10_per_second": {"r²SCAN+rVV10": 3.4, "CCSD(T) on a cluster": 2.3, "HSE06-D3(BJ)": 3.3, "rev-vdW-DF2": 4.3, "RPBE": null, "ωB97M-V on a cluster": 2.0}, "spread_in_decades": 2.3}, {"celsius": 400, "log10_per_second": {"r²SCAN+rVV10": 4.9, "CCSD(T) on a cluster": 4.0, "HSE06-D3(BJ)": 4.8, "rev-vdW-DF2": 5.7, "RPBE": null, "ωB97M-V on a cluster": 3.7}, "spread_in_decades": 2.0}]}]}, "notes": ["A separate search over sites and conformers found no product of this equation alone that lies more than 0.05 eV below this path's.", "HSE06-D3(BJ)'s exact exchange is on VASP's coarser grid (PRECFOCK = Fast). "], "states": {"about": "All of these are r²SCAN+rVV10's, unless a key names another method. An atom's number is its place in the cell, and a bonded neighbour is any atom within about 1.3 times the sum of the covalent radii, which at a saddle can be a mere contact. Energies count from the surface before the step, with any arriving gas far away. An imaginary wavenumber is from DFT's curvature along a direction that the optimiser's model gave, so its size is roughly a lower limit. Stiff vibrations are the harmonic ones above 1300 cm⁻¹, of the atoms around the reacting bonds alone. A slab's gap and edges are those of the whole thin slab at its k-points, surface states and underside included, so they aren't the material's own. Where a molecule has no bound empty level, its LUMO is a state of its box. The dipole is the whole cell's, and is positive where its positive end is on top. Bader's charges are from VASP's smooth valence density, in basins that critic2 found, and in tests lay up to 0.23 e from those of our DFT code (about 6% of Si's, and 10% of H's). ", "in_order": [{"state": "the surface before the step", "is": "a minimum", "lengths_Å": {"Sn112–N132": 2.01}, "bonded_neighbours_Å": {"Sn112": "O98 1.95, N132 2.01, N123 2.04, N114 2.07", "N132": "C133 1.45, C131 1.45, Sn112 2.01"}, "bader_charges_e": {"Sn112": 2.16, "N132": -1.28}, "gap_eV": {"r²SCAN+rVV10": 3.48, "HSE06-D3(BJ)": 4.55}, "band_edges_from_the_vacuum_eV": {"r²SCAN+rVV10": {"highest_filled": -5.1, "lowest_empty": -1.63}, "HSE06-D3(BJ)": {"highest_filled": -5.78, "lowest_empty": -1.24}}, "dipole_e_Å": 0.82}, {"state": "the arriving gas", "is": "a molecule of H₂", "lengths_Å": {"H140–H141": 0.74}, "stiff_vibrations_per_cm": [4388], "bonded_neighbours_Å": {"H140": "H141 0.74", "H141": "H140 0.74"}, "bader_charges_e": {"H140": 0.0, "H141": 0.0}, "homo_lumo_gap_eV": {"r²SCAN+rVV10": 10.86, "HSE06-D3(BJ)": 11.46}}, {"state": "the adsorbed complex", "is": "a minimum off the path, the lowest that was found with the gas whole, which may lie at another site", "energy_eV": -0.1, "lengths_Å": {"H140–H141": 0.75, "H140–N114": 2.54, "H141–Si84": 3.24}, "bonded_neighbours_Å": {"Si84": "O88 1.62, O79 1.62, O60 1.62, O107 1.63", "N114": "C113 1.45, C115 1.45, Sn112 2.01", "H140": "H141 0.75", "H141": "H140 0.75"}, "bader_charges_e": {"Si84": 3.24, "N114": -1.28, "H140": 0.02, "H141": -0.02, "sum over the atoms from the gas": 0.0}, "gap_eV": {"r²SCAN+rVV10": 3.51, "HSE06-D3(BJ)": 4.57}, "dipole_e_Å": 0.83}, {"state": "the path's start", "is": "a minimum", "energy_eV": -0.07, "lengths_Å": {"H141–N132": 2.69, "Sn112–H140": 3.21, "H140–H141": 0.75, "Sn112–N132": 2.03}}, {"state": "the saddle", "is": "a saddle", "energy_eV": 0.63, "lengths_Å": {"H141–N132": 1.38, "Sn112–H140": 2.23, "H140–H141": 0.99, "Sn112–N132": 2.15}, "angles_deg": {"H140–H141–N132": 147, "Sn112–N132–H141": 74, "H141–H140–Sn112": 76, "N132–Sn112–H140": 63}, "imaginary_wavenumber_per_cm": 1202, "bonded_neighbours_Å": {"Sn112": "O98 1.99, N123 2.06, N114 2.07, N132 2.15", "N132": "C131 1.46, C133 1.47, Sn112 2.15", "H140": "H141 0.99", "H141": "H140 0.99"}, "bader_charges_e": {"Sn112": 2.12, "N132": -1.18, "H140": -0.38, "H141": 0.29}, "gap_eV": {"r²SCAN+rVV10": 3.78, "HSE06-D3(BJ)": 4.73}, "dipole_e_Å": 0.64}, {"state": "the path's end", "is": "a minimum", "energy_eV": -0.67, "lengths_Å": {"H141–N132": 1.02, "Sn112–H140": 1.78, "H140–H141": 2.34, "Sn112–N132": 2.33}, "bonded_neighbours_Å": {"Sn112": "H140 1.78, O98 2.02, N114 2.09, N123 2.10, N132 2.33", "N132": "H141 1.02, C131 1.47, C133 1.48, Sn112 2.33", "H140": "Sn112 1.78", "H141": "N132 1.02"}, "bader_charges_e": {"Sn112": 2.05, "N132": -1.21, "H140": -0.38, "H141": 0.44}, "gap_eV": {"r²SCAN+rVV10": 4.26, "HSE06-D3(BJ)": 5.15}, "dipole_e_Å": 0.82}, {"state": "the surface after the step", "is": "a minimum", "lengths_Å": {"Sn112–H140": 1.71}, "stiff_vibrations_per_cm": [1902], "bonded_neighbours_Å": {"Sn112": "H140 1.71, O98 1.95, N114 2.05, N123 2.05", "H140": "Sn112 1.71"}, "bader_charges_e": {"Sn112": 1.97, "H140": -0.28}, "gap_eV": {"r²SCAN+rVV10": 4.38, "HSE06-D3(BJ)": 5.38}, "band_edges_from_the_vacuum_eV": {"r²SCAN+rVV10": {"highest_filled": -5.69, "lowest_empty": -1.32}, "HSE06-D3(BJ)": {"highest_filled": -6.37, "lowest_empty": -0.99}}, "dipole_e_Å": 0.8}, {"state": "the leaving gas", "is": "a molecule of C₂H₇N", "lengths_Å": {"H141–N132": 1.01}, "bonded_neighbours_Å": {"N132": "H141 1.01, C131 1.45, C133 1.45", "H141": "N132 1.01"}, "bader_charges_e": {"N132": -1.14, "H141": 0.39}, "homo_lumo_gap_eV": {"r²SCAN+rVV10": 5.13, "HSE06-D3(BJ)": 5.61}}]}, "structures": {"about": "Positions in Å of the reacting groups and the atoms that hold them, with the vacuum along +z. The slab is periodic in its plane, so two bonded atoms may be printed a cell apart. The minima and saddles are r²SCAN+rVV10's.", "the path's start": "O98 1.26 11.39 13.78; Sn112 1.58 11.36 15.72; N114 1.93 13.35 16.08; N123 3.16 10.07 15.84; C131 -1.37 11.34 15.78; N132 -0.22 10.92 16.57; C133 -0.40 9.57 17.10; H134 -1.21 12.33 15.35; H135 -2.25 11.39 16.43; H136 -1.60 10.65 14.95; H137 0.45 9.28 17.72; H138 -0.54 8.80 16.32; H139 -1.30 9.56 17.74; H140 2.12 11.26 18.89; H141 1.41 11.36 18.67", "the saddle": "O98 1.28 11.38 13.79; Sn112 1.56 11.35 15.75; N114 1.88 13.37 16.07; N123 3.17 10.07 15.77; C131 -1.51 11.79 15.77; N132 -0.48 10.85 16.22; C133 -0.82 9.47 15.84; H134 -1.27 12.80 16.09; H135 -2.48 11.50 16.20; H136 -1.61 11.79 14.68; H137 -0.11 8.78 16.30; H138 -0.81 9.32 14.76; H139 -1.83 9.23 16.20; H140 1.06 10.94 17.89; H141 0.19 10.90 17.42", "the path's end": "O98 1.22 11.25 13.96; Sn112 1.63 11.33 15.93; N114 1.86 13.40 16.00; N123 3.32 10.11 15.69; C131 -1.51 11.83 15.41; N132 -0.64 10.81 16.03; C133 -0.91 9.46 15.51; H134 -1.45 12.76 15.98; H135 -2.55 11.49 15.37; H136 -1.16 12.01 14.40; H137 -0.28 8.73 16.04; H138 -0.67 9.43 14.45; H139 -1.96 9.19 15.64; H140 1.45 10.96 17.66; H141 -0.80 10.80 17.04"}, "run_times": ["search for the lowest product with the learned potential PET-MAD and D3(BJ), 2 runs (141 to 149 atoms): 426 to 1,424 s each on 16 vCPUs (AMD EPYC).", "first guesses at the step's saddles with the learned potential PET-MAD and D3(BJ), 2 runs (141 to 149 atoms): 719 to 914 s each on 16 vCPUs (AMD EPYC).", "relaxations with a learned potential, and not DFT, 3 runs (131 to 141 atoms): 8 to 63 s each on one shared H100.", "checks of the proposed structures with the learned potential PET-MAD and D3(BJ), 3 runs (141 to 149 atoms): 74 to 264 s each on 8 vCPUs (AMD EPYC).", "search for the step's paths with the learned potential PET-MAD and D3(BJ) (141 atoms): 2,069 s on 16 vCPUs (Intel Xeon).", "searches for saddles and their ends with a learned potential, and not DFT, 3 runs (141 atoms): 14 to 59 s each on one shared H100.", "single points of a molecule or a capped cluster in HSE06-D3(BJ), ωB97M-V, r²SCAN+rVV10, in a triple-zeta basis, in PySCF, 7 runs (2 to 20 atoms): 5 to 162 s each on 8 vCPUs (Intel Xeon).", "CCSD(T) of a molecule or a capped cluster in a triple-zeta basis, with MP2 in a quadruple-zeta one, in PySCF, 4 runs (18 to 20 atoms): 285 to 529 s each on 16 vCPUs (AMD EPYC, Intel Xeon).", "CCSD(T) of a molecule or a capped cluster in a triple-zeta basis, with MP2 in a quadruple-zeta one, in PySCF, 3 runs (2 to 10 atoms): 5 to 72 s each on 8 vCPUs (Intel Xeon)."]}